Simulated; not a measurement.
{"formula": "RbV2O6H", "space_group": "C2/c", "property": "effective masses", "method": {"name": "r²SCAN without spin–orbit coupling or phonons, as the bare bands' conductivity masses, averaged over each edge's carriers at 300 K", "program": "The DFT code and BoltzTraP2 26.3.1"}, "notes": ["A carrier's mass is the harmonic mean over directions.", "The distance to the next band is the least at one k-point, among the states within 0.1 eV of the edge.", "Values are capped at 50 mₑ. A heavier mass is only rough, and the interpolation's noise can make it far too light.", "Coordinates of k are in the reciprocal axes of the conventional cell.", "The remaining notes are on the crystal's structure and ground state.", "In a chromate or an alkali metal's vanadate, the gap in r²SCAN can be too wide, as four were by 15 to 23% in our tests."], "caution": "Some of these results are doubtful; see the notes after them.", "structure": {"cell": {"a": 9.701, "b": 13.199, "c": 5.843, "beta": 105.68}, "sites": [["Rb", "4e", 0, 0.1596, 0.25], ["V", "8f", 0.2018, 0.4378, 0.1947], ["O", "8f", 0.1164, 0.0608, 0.7217], ["O", "8f", 0.1453, 0.3247, 0.127], ["O", "8f", 0.1452, 0.5204, 0.9454], ["H", "4e", 0, 0.9331, 0.25]], "relaxed_in": "r²SCAN", "starting_structure": "a calculated one from the Alexandria database"}, "values": {"electron_mass_mₑ": 4.8, "electron_masses_by_direction_mₑ": {"along a": 2.5, "normal to the ab plane": 4.5, "along b": "over 50"}, "electron_density_of_states_mass_mₑ": 7.8, "effective_density_of_conduction_states_at_300_K_per_cm3": 5.4e+20, "conduction_bottom_at": "zone-boundary point k = (0, 1, 0)", "distance_to_the_next_conduction_band_eV": 0.0, "hole_mass_mₑ": 15, "hole_masses_by_direction_mₑ": {"at 19° from the normal to the bc plane": 7.3, "at 19° from c": 26, "along b": 48}, "hole_density_of_states_mass_mₑ": 20, "effective_density_of_valence_states_at_300_K_per_cm3": 2.2e+21, "valence_top_at": "near k = (0.2, 0.6, −0.24)", "distance_to_the_next_valence_band_eV": 0.0}, "ground_state": {"method": "r²SCAN", "program": "dft", "energy_above_hull_meV_per_atom": 81, "magnetic_order": "none"}, "notes_on_the_results": {"notes": ["Electrons, whose edge lies at the zone-boundary point k = (0, 1, 0): 2.52 mₑ along a, 4.45 normal to the ab plane and 160 along b, with a harmonic mean of 4.78. Their density-of-states mass, with all bands and valleys, is 7.76 mₑ. At the edge's own wavevector, the next band lies 0.27 eV higher. Among the states within 0.1 eV of the edge, that vertical distance falls to zero.", "The remaining notes are on the crystal's structure and ground state.", "The crystal's relaxation moved far from the starting structure.", "Started from a learned potential's guess instead, DFT relaxes the crystal into another form, with space group C2/c and 16.33 Å³ per atom, which is 20 meV per atom lower, and which the energy above the hull doesn't count."], "on_the_method": {"known_error": "We have no test on bands as narrow as its electrons' and holes', whose masses depend strongly on the functional, and whose real carriers often hop as small polarons."}}, "run_times": {"this_property": ["r²SCAN single point with band energies, 5 runs (20 atoms, 30 k-points): from 8 s (bands at 24 k-points) to 35 s (bands at 320 k-points) on 16 vCPUs (Intel Xeon), summing to 1.7 min.", "r²SCAN single point with band energies (20 atoms, 30 k-points, bands at 1 k-point): 14 s on 4 vCPUs (Intel Xeon).", "BoltzTraP2, band interpolation and Boltzmann transport (20 atoms, 11 bands, 340 irreducible k-points): 6 s on 4 vCPUs (Intel Xeon).", "Together these used 28 vCPU-minutes."]}}